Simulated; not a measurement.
{"formula": "Nd(IO3)3", "space_group": "P2_1/c", "property": "point defect", "of": {"defect": "Hf on Nd's site"}, "method": {"name": "HSE06 supercell at one k-point, with the atoms held where r²SCAN left them after a search in PBEsol, and corrected for its size", "program": "VASP 6.6.1, with our DFT code for the band gap and the permittivities, and pydefect 0.10.1 for the correction"}, "notes": ["Charges from +1 to −1 were calculated, in a supercell of 104 atoms whose images lie 10.7 Å apart. There, at one mean-value k-point, away from Γ, VASP relaxed eleven defect structures with PBEsol, and then, with r²SCAN, the best at each charge that the defect held. A relaxation stops, often at its first step in the second functional, once it is predicted to gain under 4 meV more in the first or 8 meV in the second, and that gain is counted. One that runs out of steps may have up to 50 meV left. The size correction (after Kumagai and Oba) uses a static permittivity of 8.8 to 15.2 by axis.", "Where Hf has a partly filled d or f shell, its levels are less sure, since its structures and spins come from semilocal functionals, and a hybrid too can misplace such a shell.", "Each charge's spin was chosen at a k-point that splits degenerate levels, and in PBEsol unless another came close there, so a higher one may be the true one. Only the nearest neighbours are listed, so longer bonds may be left out.", "Spin–orbit coupling is left out, though it is strong in the 5d shell of Hf, so any level or spin that involves that shell is less sure.", "The remaining notes are on the crystal's structure and ground state.", "Nd is calculated as trivalent, with its 4f electrons held in the core, so their moment and levels are left out. Its PAW file is pslibrary's, regenerated with an added f projector that was set by agreement with VASP.", "The gap in r²SCAN is usually too narrow, but the 4f levels that are left out, above all Pr's and Tb's, can really lie inside a wide gap, and make the real one narrower still.", "The ground state's values with spin–orbit coupling are our DFT code's without it, plus the changes that VASP finds in r²SCAN, since our DFT code can't add it with our PAW files that hold 4f electrons in the core."], "caution": "Some of these results are doubtful; see the notes after them.", "structure": {"cell": {"a": 8.866, "b": 5.947, "c": 16.839, "beta": 114.56}, "sites": [["Nd", "4e", 0.1396, 0.2313, 0.0996], ["I", "4e", 0.0703, 0.1863, 0.3507], ["I", "4e", 0.3591, 0.6393, 0.5225], ["I", "4e", 0.4168, 0.5916, 0.801], ["O", "4e", 0.0609, 0.0528, 0.703], ["O", "4e", 0.0931, 0.0894, 0.458], ["O", "4e", 0.0952, 0.609, 0.67], ["O", "4e", 0.1349, 0.5975, 0.4911], ["O", "4e", 0.3338, 0.5892, 0.8829], ["O", "4e", 0.3428, 0.1834, 0.2548], ["O", "4e", 0.3595, 0.0859, 0.9471], ["O", "4e", 0.3702, 0.5003, 0.1329], ["O", "4e", 0.4028, 0.0304, 0.1194]], "relaxed_in": "r²SCAN", "starting_structure": "a calculated one from the Materials Project"}, "values": {"host_band_gap_eV": 4.91, "stable_charges": [1, -1], "transition_levels": [{"charges": "+1/-1", "above_valence_band_eV": 3.09, "below_conduction_band_eV": 1.81}]}, "ground_state": {"method": "r²SCAN", "program": "our DFT code", "energy_above_hull_meV_per_atom": 0, "magnetic_order_without_4f_moments": "none"}, "notes_on_the_results": {"notes": ["VASP then ran HSE06 on three of the defect's structures and on the perfect cell, with the atoms held. Those are the states that were stable in r²SCAN or might become so, with any other spin that lay lowest in PBEsol but that neither of the two could hold, and the hybrid hasn't tested any other charge. The valence-band top is the perfect cell's highest level, moved by r²SCAN's step from its k-point to the true top, and the gap of 4.9 eV is HSE06's by our DFT code. These values leave out spin–orbit coupling, which narrows the ground state's gap by 0.09 eV. The 4f electrons of Nd are held in the core, so any band edge, level or trapping that they would bring is left out.", "As the Fermi level rises through the gap, the defect's charge goes from +1 to −1. (+1/−1) lies 3.09 eV above the valence-band top and 1.81 eV below the conduction-band bottom. It takes more than one electron at once (negative U), and there the charge 0 lies 0.54 eV higher.", "Counting from the valence-band top, the study from r²SCAN's energies, in the same gap, has (+1/−1) at 3.12 eV.", "At a charge of +1, it has 8 O at 2.14 to 2.33 Å, where Nd had 9 O at 2.41 to 2.84 Å (of which 1 O is now 3.61 Å away), and lies 0.4 Å off the site. At a charge of −1, it has 8 O at 2.06 to 2.37 Å, where Nd had 9 O at 2.41 to 2.84 Å (of which 1 O is now 3.65 Å away), and 2 O atoms have moved 0.9 Å off their sites.", "HSE06 often makes so wide a gap too narrow, by a few tenths of an eV or, in the widest, by over 2 eV, so levels may lie further from one edge or both than is given, and one just inside the true gap may be missed."], "on_the_method": {"known_error": "Twenty donors' levels were 0.13 eV from measured ones on average, but the eight deeper than 0.1 eV were 0.3 off and the worst 1.2."}}, "run_times": {"this_property": ["Our DFT code, r²SCAN single point (52 atoms, 12 k-points): 10 s on 16 vCPUs (AMD EPYC).", "Our DFT code, HSE06 single point with band energies (52 atoms, 8 k-points, bands at 2 k-points): 5.0 min on 32 vCPUs (Intel Xeon).", "Our DFT code, r²SCAN single point with band energies (52 atoms, 30 k-points, bands at 4 k-points): 18 s on 16 vCPUs (Intel Xeon).", "Our DFT code, r²SCAN DFPT Γ-point phonons, permittivity and Born charges with their ground state (52 atoms, 12 k-points, 48-point k-mesh for the field's response in a reduced basis): 86 min on 16 vCPUs (AMD EPYC).", "pydefect, finite-size charge corrections, 12 runs: 2 to 4 s each on 4 vCPUs (AMD EPYC), summing to 34 s.", "Its runs, timed or not, include those on the perfect crystal, and the semilocal search for the defect's structures."]}}